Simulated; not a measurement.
{"formula": "NiNpCl6", "space_group": "P-31m", "property": "effective masses", "method": {"name": "r²SCAN+U+rVV10 without spin–orbit coupling or phonons, as the bare bands' conductivity masses, averaged over each edge's carriers at 300 K", "program": "The DFT code and BoltzTraP2 26.3.1"}, "notes": ["A carrier's mass is the harmonic mean over directions.", "The distance to the next band is the least at one k-point, among the states within 0.1 eV of the edge.", "The masses are averaged over magnetic domains.", "The moments are held in their order, which a real crystal may have lost at 300 K. Another order, even of nearly the same energy, can halve or double a heavy mass.", "Values are capped at 50 mₑ. A heavier mass is only rough, and the interpolation's noise can make it far too light.", "These masses can depend strongly on the U, and with the same U two codes differed by a quarter in one of our tests. Real carriers in such a crystal may hop as small polarons, which are left out.", "In reality an actinide's 5f bands are much changed by spin–orbit coupling and by correlation, which are left out, so the figures for any edge that is made of them are only a rough guide.", "The remaining notes are on the crystal's structure and ground state.", "A partly filled 5f shell has several states in r²SCAN, and a calculation can end in one that is up to 0.1 eV per atom above the lowest, with another gap and another ranking of the magnetic orders.", "The ground state's moments on neptunium are the spins alone, without the orbital moments that spin–orbit coupling brings. The real moments on neptunium, and their order, may be quite different, or they may vanish.", "r²SCAN puts the filled 5f levels of neptunium too high and the empty ones too low, so the real gap may be much wider than r²SCAN's, as it was by 1.5 to 2 eV in our tests of three dioxides.", "r²SCAN+U+rVV10 can choose the wrong magnetic order, or give one to a crystal that really has none."], "caution": "Some of these results are doubtful; see the notes after them.", "structure": {"cell": {"a": 6.232, "c": 6.347}, "sites": [["Ni", "1a", 0, 0, 0], ["Np", "1b", 0, 0, 0.5], ["Cl", "6k", 0.3132, 0, 0.2273]], "relaxed_in": "r²SCAN+U+rVV10 (U = 2.4 eV on Ni)", "starting_structure": "a calculated one from the Alexandria database"}, "values": {"electron_mass_mₑ": 35, "electron_masses_by_direction_mₑ": {"in the ab plane": "over 50", "along c": 16}, "electron_density_of_states_mass_mₑ": 14, "effective_density_of_conduction_states_at_300_K_per_cm3": 1.3e+21, "distance_to_the_next_conduction_band_of_its_spin_eV": 0.19, "hole_mass_mₑ": 11, "hole_masses_by_direction_mₑ": {"in the ab plane": 16, "along c": 6.3}, "hole_density_of_states_mass_mₑ": 8.1, "effective_density_of_valence_states_at_300_K_per_cm3": 5.8e+20, "distance_to_the_next_valence_band_of_its_spin_eV": 0.01}, "ground_state": {"method": "r²SCAN+U+rVV10", "program": "dft", "energy_above_hull_meV_per_atom": 64, "magnetic_order": "antiferromagnetic", "kind_of_order_is_decided_in_this_method": false}, "notes_on_the_results": {"notes": ["Electrons: 85 mₑ in the ab plane and 16.1 along c, with a harmonic mean of 35.0. Their density-of-states mass, with all bands and valleys, is 13.6 mₑ. At the edge's own wavevector, the next band of its spin lies 0.27 eV higher. Among the states within 0.1 eV of the edge, that vertical distance falls to about 0.19 eV.", "The gap of these bands, 1.65 eV, is well under HSE06's, 3.38, so their edges may be other states than the real ones, or have other shapes.", "The magnetic cell is twice as large as the crystal's primitive cell. That folds the bands, so the next band can be the same one, brought from another wavevector.", "The remaining notes are on the crystal's structure and ground state.", "The crystal's relaxation began in space group C2/m with 8 atoms in the primitive cell, and ended within 0.03 Å of the higher symmetry of space group P-31m.", "The magnetic order is undecided, since the lowest states are too close to rank with confidence."], "on_the_method": {"known_error": "We have no test on magnets or on bands as narrow as its electrons' and holes', whose masses depend strongly on the functional and the U, and whose real carriers often hop as small polarons."}}, "run_times": {"this_property": ["r²SCAN+U+rVV10 single point with band energies, 4 runs (16 atoms, 90 k-points, spin-polarised): from 89 s (bands at 61 k-points) to 2.4 min (bands at 288 k-points) on 16 vCPUs, summing to 7.6 min.", "BoltzTraP2, band interpolation and Boltzmann transport (16 atoms, 14 bands, 309 irreducible k-points): 4 s on 4 vCPUs (AMD EPYC).", "Together these used 2.0 vCPU-hours."]}}